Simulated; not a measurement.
{"formula": "AuRu2O3F6", "space_group": "Cm", "property": "magnetic ground state among collinear orders", "method": {"name": "r²SCAN", "program": "dft", "known_error": "On insulators without a U in our tests, it told rightly whether a magnet has a net moment or is an antiferromagnet in 124 of 135, missed measured ordered moments by 0.4 μB on average, and gave an order to 9 of 22 that really have none. Its competing phases and elements may have used one too. Put on one zero, their energies agreed within 0.13 meV per atom in nine of ten, but about one magnetic run in fifty ended in another state."}, "notes": ["The moments are spins alone, and a site's is that within a sphere whose radius is about 0.4 of its atom's shortest bond. That holds only a third to three quarters of a 4d or 5d ion's spin.", "A label such as Ru2 counts that element's sites, in the structure's order.", "The values with spin–orbit coupling rest on a further run, with no atom moved and the spins started along c. All the others leave it out.", "The magnetic orders were compared without spin–orbit coupling, which is strong on Ru, and can change which is lowest."], "caution": "Some of these results are doubtful; see the notes after them.", "values": {"magnetic_order": "ferrimagnetic", "kind_of_order_is_decided_in_this_method": true, "net_moment_μB_per_formula_unit": 1.0, "magnetisation_T": 0.067, "site_moments_μB": {"Au": 0.54, "Ru2": 1.11, "Ru1": -1.0, "F2": 0.1, "F1": -0.08, "F3": 0.06, "F4": 0.09}, "with_spin_orbit": {"sizes_of_spin_moments_μB": {"Au": 0.5, "Ru": {"from": 0.99, "to": 1.11}}, "net_spin_moment_μB_per_formula_unit": 0.94}, "without_it_on_the_same_k_points": {"sizes_of_spin_moments_μB": {"Au": 0.54, "Ru": {"from": 1.0, "to": 1.12}}, "net_spin_moment_μB_per_formula_unit": 1.0}, "list_of_orders": [{"order": "the ground state's order (spins opposed in all of the Ru1–Ru2 pairs at 3.58 Å, all of the Au–Ru1 pairs at 3.72 Å and none of the Au–Ru2 pairs at 3.95 Å)", "energy_meV_per_magnetic_atom": 0}, {"order": "spins opposed in all of the Ru1–Ru2 pairs at 3.58 Å, all of the Au–Ru1 pairs at 3.72 Å and all of the Au–Ru2 pairs at 3.95 Å", "energy_meV_per_magnetic_atom": 6.4}, {"order": "spins opposed in all of the Ru1–Ru2 pairs at 3.58 Å, none of the Au–Ru1 pairs at 3.72 Å and none of the Au–Ru2 pairs at 3.95 Å", "energy_meV_per_magnetic_atom": 13.9}]}, "structure": {"cell": {"a": 9.005, "b": 5.48, "c": 7.48, "beta": 109.15}, "sites": [["Au", "2a", 0, 0, 0], ["Ru", "2a", 0.3281, 0, 0.6588], ["Ru", "2a", 0.5997, 0, 0.4031], ["O", "2a", 0.4209, 0, 0.473], ["O", "4b", 0.1919, 0.25, 0.5664], ["F", "2a", 0.2821, 0, 0.888], ["F", "2a", 0.7653, 0, 0.303], ["F", "4b", 0.4957, 0.2395, 0.7939], ["F", "4b", 0.4966, 0.2423, 0.205]], "relaxed_in": "r²SCAN", "starting_structure": "a calculated one from the Alexandria database"}, "ground_state": {"method": "r²SCAN", "program": "dft", "energy_above_hull_meV_per_atom": 56}, "notes_on_the_results": {"notes": ["By their coarse meshes of k-points, the list's energies can be several meV off.", "The crystal's relaxation began in space group C2/m with 12 atoms in the primitive cell, and didn't keep that symmetry.", "Spins are opposed in all of the Ru1–Ru2 pairs at 3.58 Å and in all of the Au–Ru1 pairs at 3.72 Å. The pairs that O or F bridges at over 140° are Ru–O–Ru at 3.58 Å (150 to 156°), all opposed; and Au–F–Ru at 3.95 Å (152°), all parallel.", "This is the lowest state found from 39 collinear starts. The list's distances and energies, per Au or Ru atom, are from rougher runs with fewer k-points, on one structure close to the final one. With the two compared states relaxed and with the full k-points, this state lies 124 meV per Au or Ru atom below parallel spins. The list leaves out further states, from +21 up.", "This order's structure is far from that of the state with which it's compared, and no relaxation from it ended with parallel spins, so their difference needn't be a coupling of the spins.", "In the relaxed state with parallel spins, an ion's moment is under half of its size here, so that difference isn't a coupling of the spins.", "Without a U, the gap in r²SCAN of a compound with moments on an open d shell can be several times too narrow."]}}